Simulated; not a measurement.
{"formula": "C18H24CdN10O6", "space_group": "P-1", "property": "band gap", "method": {"name": "HSE06, without phonons or spin–orbit coupling, but for the values that name the coupling", "program": "dft"}, "notes": ["The nitrate ion also absorbs light near 4.1 eV, by an excitation within the ion, which a band gap leaves out (in water at 303 nm: Holliman et al., 2017, Sci. Rep. 7, 11105).", "HSE06's band edges were sought on its k-mesh, at points where the ground state's bands lie at or near their edges, and where its own levels pointed to a narrower gap. So a place that symmetry doesn't fix is usually taken from those bands, and is only rough.", "Coordinates of k are in the reciprocal axes of the conventional cell."], "values": {"band_gap_eV": 4.65, "gap_type": "indirect", "valence_top_at": "Γ", "conduction_bottom_at": "near k = (−0.37, 0.18, 0.35)", "least_direct_gap_eV": 4.7, "least_direct_gap_at": "Γ", "band_gap_with_spin_orbit_eV": 4.65}, "structure": {"cell": {"a": 7.769, "b": 9.169, "c": 9.436, "alpha": 61.1, "beta": 74.18, "gamma": 67.22}, "sites": [["Cd", "1a", 0, 0, 0], ["C", "2i", 0.0084, 0.277, 0.2991], ["C", "2i", 0.0251, 0.197, 0.5917], ["C", "2i", 0.0446, 0.5806, 0.1422], ["C", "2i", 0.199, 0.2417, 0.5639], ["C", "2i", 0.2229, 0.8268, 0.46], ["C", "2i", 0.2296, 0.8789, 0.2975], ["C", "2i", 0.2374, 0.4418, 0.835], ["C", "2i", 0.2407, 0.2718, 0.9231], ["C", "2i", 0.2467, 0.5333, 0.1554], ["O", "2i", 0.3152, 0.7995, 0.7783], ["O", "2i", 0.3312, 0.9106, 0.931], ["O", "2i", 0.4539, 0.1004, 0.2687], ["N", "2i", 0.0563, 0.5347, 0.7938], ["N", "2i", 0.0607, 0.779, 0.5293], ["N", "2i", 0.0652, 0.2588, 0.9369], ["N", "2i", 0.0748, 0.8651, 0.2662], ["N", "2i", 0.3984, 0.8693, 0.8119], ["H", "2i", 0.0428, 0.7828, 0.7499], ["H", "2i", 0.1608, 0.2319, 0.2857], ["H", "2i", 0.1749, 0.3829, 0.495], ["H", "2i", 0.2661, 0.599, 0.2178], ["H", "2i", 0.2436, 0.2028, 0.68], ["H", "2i", 0.3128, 0.1776, 0.4956], ["H", "2i", 0.3201, 0.5793, 0.0333], ["H", "2i", 0.3102, 0.3932, 0.2194], ["H", "2i", 0.3119, 0.8228, 0.5326], ["H", "2i", 0.3339, 0.9271, 0.2022], ["H", "2i", 0.3424, 0.5065, 0.7988], ["H", "2i", 0.3574, 0.1597, 0.9762]], "relaxed_in": "r²SCAN+rVV10", "starting_structure": "a measured one from the Crystallography Open Database"}, "ground_state": {"method": "r²SCAN+rVV10", "program": "dft", "energy_above_hull_meV_per_atom": 298, "band_gap_eV": 3.7, "magnetic_order": "none"}, "notes_on_the_results": {"notes": ["Spin–orbit coupling doesn't change the gap in r²SCAN on this structure, and so is taken not to change HSE06's.", "The remaining notes are on the crystal's structure and ground state.", "Its volume ends 5% smaller than in the measured structure from which it began. The calculation leaves out thermal and zero-point expansion."], "on_the_method": {"known_error": "In our tests on crystals other than halides to which it gave 4 to 6 eV, HSE06 missed 14 measured band gaps by 0.4 eV on average, nearly always too narrow, and 28 edges of absorption by as much, either way."}}, "run_times": {"this_property": ["HSE06 single point with band energies (59 atoms, 12 k-points, bands at 7 k-points): 48 s on 16 vCPUs (AMD EPYC).", "r²SCAN single point, 2 runs (59 atoms): 11 s (3×3×3 k-mesh) and 16 s (80 k-points) on 16 vCPUs (AMD EPYC).", "r²SCAN single point with band energies, 2 runs (59 atoms, 3×3×3 k-mesh): 17 s (bands at 38 k-points) and 27 s (bands at 93 k-points) on 16 vCPUs (AMD EPYC).", "r²SCAN+SOC single point with band energies (59 atoms, 3×3×3 k-mesh, with a search for the band edges over many further k-points): 41 s on 16 vCPUs (AMD EPYC).", "Together these used 43 vCPU-minutes.", "Of these, the runs added for a study of the band edges with spin–orbit coupling (methods run: r²SCAN, r²SCAN+SOC) used 30 vCPU-minutes.", "A calculation may also rest on runs that weren't added for it."]}}